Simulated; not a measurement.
{"formula": "Ti6C5O", "space_group": "C2/m", "property": "electric field gradients and quadrupole couplings", "method": {"name": "r²SCAN", "program": "dft", "known_error": "In our tests on 74 crystals, 83 quadrupole couplings of various elements lay typically 10% from the measured ones, and within 25% four times in five, though small ones can be far off."}, "notes": ["The gradients are for atoms at rest. Vzz is the tensor's principal value of largest size. A coupling is the size of eQVzz/h, for the isotope's tabulated quadrupole moment Q (Stone, IAEA, INDC(NDS)-0833, 2021). A site's number counts its element's sites in the structure's order.", "At C1, C2 and C3, a coarser mesh of k-points may change the gradient by up to a quarter, or by 0.04 × 10²¹ V/m² where it is small."], "caution": "Some of these results are doubtful; see the notes after them.", "values": {"sites": {"Ti1": {"Vzz_1e21_V_per_m2": 4.21, "asymmetry": 0.03, "Vzz_axis": "along its bonds to C and O", "isotope": "49Ti", "quadrupole_coupling_size_MHz": 25.2, "highest_NQR_line_MHz": 5.39}, "Ti2": {"Vzz_1e21_V_per_m2": 4.18, "asymmetry": 0.08, "Vzz_axis": "along its bonds to C and O", "isotope": "49Ti", "quadrupole_coupling_size_MHz": 24.9, "highest_NQR_line_MHz": 5.34}, "C1": {"Vzz_1e21_V_per_m2": -0.75, "asymmetry": 0.14}, "C2": {"Vzz_1e21_V_per_m2": 0.41, "asymmetry": 0.09}, "C3": {"Vzz_1e21_V_per_m2": 0.04}, "O": {"Vzz_1e21_V_per_m2": null}}}, "structure": {"cell": {"a": 5.292, "b": 9.158, "c": 5.288, "beta": 109.58}, "sites": [["Ti", "4i", 0.2442, 0, 0.7571], ["Ti", "8j", 0.2453, 0.1707, 0.2476], ["C", "2a", 0, 0, 0], ["C", "4g", 0, 0.3331, 0], ["C", "4h", 0, 0.1672, 0.5], ["O", "2d", 0, 0.5, 0.5]], "relaxed_in": "r²SCAN", "starting_structure": "a guess, made by putting other elements into another crystal's structure, and relaxing or resizing it with learned potentials"}, "ground_state": {"method": "r²SCAN", "program": "dft", "energy_above_hull_meV_per_atom": 0, "magnetic_order": "none"}, "notes_on_the_results": {"notes": ["In 10²¹ V/m², Vzz comes out as −0.06 (asymmetry 0.80) at O. That isn't given as a value, since it changes much with the k-points.", "At C3 the asymmetry comes out as 0.83. Only Vzz is given as a value, and it shows only that the gradient is near zero, since in a metal so small a one may be mostly the k-mesh's noise.", "Where the asymmetry is near 1, Vzz's sign and axis say little."]}, "run_times": {"this_property": ["r²SCAN single point with electric field gradients, 2 runs (12 atoms): 10 s (768 k-points) and 17 s (12×12×12 k-mesh) on 16 vCPUs (AMD EPYC)."]}}